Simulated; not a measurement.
{"formula": "BaIr3Si7", "space_group": "R-3c", "property": "electric field gradients and quadrupole couplings", "method": {"name": "r²SCAN", "program": "dft", "known_error": "These runs use's own PAW data, which differ from the ground state's."}, "notes": ["The gradients are for atoms at rest. Vzz is the tensor's principal value of largest size. A coupling is the size of eQVzz/h, for the isotope's tabulated quadrupole moment Q (Stone, IAEA, INDC(NDS)-0833, 2021). A site's number counts its element's sites in the structure's order.", "Spin–orbit coupling is left out, which can move the gradients at and beside Ir. In our tests it moved some heavy elements' by next to nothing, and Bi's in Bi₂Se₃ by over half."], "caution": "Some of these results are doubtful; see the notes after them.", "structure": {"cell": {"a": 7.753, "c": 20.472}, "sites": [["Ba", "6b", 0, 0, 0], ["Ir", "18e", 0.316, 0, 0.25], ["Si", "6a", 0, 0, 0.25], ["Si", "36f", 0.0109, 0.1972, 0.1388]], "relaxed_in": "r²SCAN", "starting_structure": "a calculated one from the Alexandria database"}, "values": {"sites": {"Ba": {"Vzz_1e21_V_per_m2": 12.7, "asymmetry": 0.0, "isotope": "137Ba", "quadrupole_coupling_size_MHz": 72.5, "highest_NQR_line_MHz": 36.3}, "Ir": {"Vzz_1e21_V_per_m2": 6.53, "asymmetry": 0.66, "Vzz_axis": "towards a neighbouring Si", "isotope": "191Ir", "quadrupole_coupling_size_MHz": 129, "highest_NQR_line_MHz": 69.0}, "Si1": {"Vzz_1e21_V_per_m2": 5.12, "asymmetry": 0.0}, "Si2": {"Vzz_1e21_V_per_m2": 4.01, "asymmetry": 0.73}}}, "ground_state": {"method": "r²SCAN", "program": "dft", "energy_above_hull_meV_per_atom": 121, "magnetic_order": "none"}, "notes_on_the_results": {"notes": ["By Löwdin's projections in the DFT code, Ir's d orbitals hold 8.06 electrons, and dxy + dx²−y² − (dxz + dyz)/2 − dz² is +0.10, with z along the axis of Vzz. These counts move charge from anions to cations, so they compare only between sites with like neighbours, and to about 0.03 electron. A positive imbalance makes Vzz more positive, but uneven p orbitals, which aren't counted, often outweigh it.", "The gradient at Ir is less sure than the known error says.", "At Ba, Si1 and Si2, a coarser mesh of k-points may change the gradient by up to a quarter, or by 0.04 × 10²¹ V/m² where it is small."]}, "run_times": {"this_property": ["r²SCAN single point with electric field gradients (22 atoms, 8×8×8 k-mesh): 2.1 min on 4 vCPUs (Intel Xeon).", "r²SCAN single point with electric field gradients on a coarser k-mesh as a check (22 atoms, 320 k-points): 79 s on 4 vCPUs (Intel Xeon).", "r²SCAN single point (22 atoms, 320 k-points): 19 s on 16 vCPUs (Intel Xeon).", "Together these used 19 vCPU-minutes."]}}